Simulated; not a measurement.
{"property": "core-level binding energies and their shifts (XPS)", "surface": "hydroxylated monoclinic HfO₂(-111), with 2.3 terminal OH and 2.3 bridging OH per nm²", "species": "What this step leaves on the surface.", "step": "First ligand exchange, on hydroxylated monoclinic HfO₂(-111), with 2.3 terminal OH and 2.3 bridging OH per nm²: Si(nPr)Cl₃ binds at O–H and loses Cl as HCl", "equation": "O–H* + Si(nPr)Cl₃ → O–Si(nPr)Cl₂* + HCl", "notation": "A star marks what is bound to the surface. nPr is propyl.", "molecules": ["Si(nPr)Cl₃, trichloro(propyl)silane", "HCl, hydrogen chloride"], "structure_from": "r²SCAN+rVV10 in our DFT code relaxed it, after a search with a learned potential. In that functional the step's energy is -1.18 eV, where a negative one is downhill. That doesn't show that the step occurs, and the product may have lower forms.", "series": ["Core levels after a step on several surfaces: Si(nPr)Cl₃ binds at X–H and loses Cl as HCl, changing the surface", "Core levels after a step on hydroxylated monoclinic HfO₂(-111), with 2.3 terminal OH and 2.3 bridging OH per nm²: Si(nPr)L₃ binds at O–H and loses L as HL, changing the ligand L", "Core levels after a step on hydroxylated monoclinic HfO₂(-111), with 2.3 terminal OH and 2.3 bridging OH per nm²: a precursor of Si binds at O–H and loses Cl as HCl, changing the rest of the precursor"], "slab": "The slab was cut from the bulk crystal, with 3 trilayers, of which the lowest is held. Water was split on it, at places that were sought with the learned potential PET-MAD and ranked in r²SCAN+rVV10. Its back has the same ending, which is held too. Here its cell has 78 O, 36 Hf, 18 H, Si, 3 C and 2 Cl in all, on 1.31 nm², which makes 0.76 of the added species per nm². A terminal OH can lean over to bridge two Hf at almost no change of energy, so an adsorbate can move it. On the like face of ZrO₂ every OH is bridging.", "definition": "A binding energy is the energy that takes one electron out of that atom's core shell, with the other electrons relaxed and the nuclei held, as in the main line of an X-ray photoelectron spectrum (XPS). It counts from the clean face's vacuum level, with the substrate's own lines held where they are on the clean face, as spectra are aligned in practice. A measured spectrum counts from the sample's Fermi level, and so lies several eV lower, so it's the distances between the lines here, the substrate's included, that compare with one. A shift is this line less the other, so that a positive one is a higher binding energy. Its initial-state part is the change in the depth of the shell's Kohn–Sham level without a hole, and its final-state part is the rest, which is negative where the hole is better screened. Satellites, multiplets and vibrations are left out.", "method": "Plane-wave PAW DFT in VASP 6.6.1, in r²SCAN, HSE06 and PBEsol, all on that one structure, with a cutoff of 450 eV, real-space projectors, Gaussian smearing of 0.05 eV, the Γ point, and the Coulomb kernel cut off across the vacuum. The PAW files are O, Hf_sv_GW, H, Si_GW, C and Cl_GW. Each energy is the difference of two self-consistent total energies, with and without the hole (ΔSCF). The hole is spherical and has no spin, and the rest of the core is frozen. The runs have no spin. The electron leaves the slab. Our own classical correction turns the thin slab, with a hole in every cell, into a thick solid with one hole. It treats the hole as a charge in a layered dielectric (after Komsa and Pasquarello, Phys. Rev. Lett. 110, 095505, 2013), whose permittivity is the slab's own answer to a field in r²SCAN. With a hole the bands' fillings are held, with few or no empty bands, so VASP's warnings of too few bands and of their order are expected. The energy is minimised until a step gains under 3 meV, or for at most 16 steps (twice, if those still gain over 30), in PBEsol from the ground state's orbitals, and then in each other functional from the last one's. That aims at the state which grows out of the ground state, though where the hole pulls an empty level down, electrons can drift into it. Charges are Bader's, from critic2, and count the hole's own. They're only a rough guide to a shift, since a hole makes its atom's basin swell, and the border between two atoms of one element moves easily. So a species' gain of Bader electrons overstates what the hole draws from the slab, most of all where its atom is bonded to the surface. A bond here is a distance within about 0.4 Å of the sum of two covalent radii. For H that is 0.3 Å, so a line's fragment may be named without an H that bridges to the surface.", "scale": "The calculation gives only differences, so each functional is made to match one measured line of each element, which no shift depends on: Si 2p3/2 at 107.1 eV in SiH4 gas (our estimate from the 107.3 eV that Ozaki et al., 2016 give for Si 2p, which we take for the doublet's centre); Cl 2p3/2 at 207.39 eV in HCl gas (as given by Beach, 1985); C 1s at 290.84 eV in CH4 gas (as given by Wang and Chong, 2025); Hf 4f7/2 at 14.2 eV from the Fermi level in hafnium (as given by the X-Ray Data Booklet), with HSE06 made to match r²SCAN on HfCl4 gas instead; O 1s at 539.9 eV in H2O gas (as given by Ozaki et al., 2016). ", "known_errors": "Our lab check was on OH, water and small molecules on oxides, half of them on TiO₂. r²SCAN missed 14 measured shifts between two lines of one element in one sample by 0.30 eV on average, or 11% of their mean size (HSE06 by 0.31 eV and PBEsol by 0.29 eV), and by 1.1 at most, and had the right sign in 14 of the 14 of 0.2 eV or more. It missed 4 distances between lines of unlike elements by 0.34 eV on average, or 0.16% (HSE06 by 0.26 eV and PBEsol by 0.53 eV), and by 0.5 at most. That met our own marks. It had no case like this one, with such a species on this sort of substrate, so these values' errors may be larger. A transition metal's own line in a compound is less sure: r²SCAN missed 6 measured shifts of Ti, Cr, Fe and Co between gases by 0.45 eV on average, or 18% (HSE06 by 0.30 eV). The scale of Hf is set in a metallic crystal, and carries over to other materials less well. On such scales r²SCAN's binding energies of gases were off from measurements by -0.1 to +0.1 eV for Sn, -1.2 to -0.3 eV for Ti, -1.1 to -0.3 eV for Cr, +0.3 to +0.4 eV for Fe and +0.2 to +0.9 eV for Co (at most 0.3%), and no other element was tested. A distance between such a line and another element's has that error too, and shifts between like compounds should be surer. On the molecules by which we chose the PAW files, r²SCAN's shifts differed on average from those of all-electron PySCF, whose whole core relaxes, by 0.18 eV for Si (7%; 6 molecules; 0.11 eV in the final-state part alone), 0.09 eV for Cl (3%; 7 molecules; 0.03 eV in the final-state part alone), 0.05 eV for C (1%; 10 molecules; 0.03 eV in the final-state part alone), 0.04 eV for Hf (2%; 3 molecules; 0.25 eV in the final-state part alone) and 0.03 eV for O (2%; 8 molecules; 0.05 eV in the final-state part alone). In tests on a few insulators and semiconductors, a line moved by 0.03 eV on average and 0.16 at most with the holes twice as far apart, at the same coverage (21 holes, in PBEsol); by 0.03 eV on average and 0.10 at most with a thicker slab (9 holes, in PBEsol); by 0.01 eV on average and 0.08 at most with a finer k-mesh (15 holes, in PBEsol); by 0.03 eV on average and 0.13 at most with a cutoff of 600 eV and exact projectors (9 holes, in r²SCAN). Between our thin slabs of one compound, the distance of the substrate's own lines from each other varies by up to about 0.4 eV (0.7 in SrTiO₃). No shift of a surface species from a free molecule was checked against measurements, and such a one also has the error of the face's vacuum level. The lines are for this coverage, and include the field of the species in the other cells. In three PBEsol tests outside metals, a quarter of the coverage moved a line by 0.14 to 0.37 eV, or 14 to 27% of the species' change to the vacuum level. A line also depends on its structure: bonds 0.02 Å shorter moved one molecule's Hf 4f by 0.22 eV.", "substrate": {"about": "Its own lines are of a hole on one atom near the clean slab's middle, which is only 5 Å under its outermost atoms, moved by their initial-state shifts to the mean of that element's atoms there.", "binding_energy_eV": {"Hf 4f7/2": {"r²SCAN": 21.33, "HSE06": 21.31, "PBEsol": 20.97}, "O 1s": {"r²SCAN": 535.2, "HSE06": 535.2, "PBEsol": 535.35}}, "standard_deviation_of_those_atoms'_levels_in_r²SCAN_eV": {"Hf": 0.05, "O": 0.21}, "electronic_permittivity_in_the_slab's_middle_in_r²SCAN": 4.5, "change_of_the_vacuum_level_from_the_clean_face's_in_r²SCAN_eV": 0.23}, "lines": [{"line": "Si 2p3/2", "atom": "Si1", "which_is": "Si in C3H7Cl2Si, bonded to C and 2 Cl, and to 2 O of the surface", "atoms_like_it_with_itself": 1, "bond_lengths_ang": {"C": [1.89], "Cl": [2.25, 2.29], "surface O": [1.64, 1.78]}, "height_over_the_clean_face's_outermost_heavy_atom_ang": 0.6, "binding_energy_eV": {"r²SCAN": 106.88, "HSE06": 107.0, "PBEsol": 106.73}, "shifts": [{"from": "free Si(nPr)Cl3's Si bonded to C and 3 Cl", "eV": {"r²SCAN": -2.02, "HSE06": -1.97, "PBEsol": -2.03}, "initial-state_part_in_r²SCAN_eV": -0.83, "final-state_part_in_r²SCAN_eV": -1.19}], "in_r²SCAN": {"bader_charge_without_and_with_the_hole_e": [2.92, 2.36], "species'_gain_of_bader_electrons_with_the_hole": 0.47, "correction_for_the_hole's_images_already_included_eV": 2.71}}, {"line": "Cl 2p3/2", "atom": "Cl2", "which_is": "Cl in C3H7Cl2Si, bonded to Si, and to Hf of the surface", "atoms_like_it_with_itself": 2, "bond_lengths_ang": {"Si": [2.25], "surface Hf": [2.66]}, "height_over_the_clean_face's_outermost_heavy_atom_ang": 0.8, "binding_energy_eV": {"r²SCAN": 204.0, "HSE06": 204.0, "PBEsol": 203.99}, "shifts": [{"from": "free Si(nPr)Cl3's Cl bonded to Si", "eV": {"r²SCAN": -2.15, "HSE06": -2.15, "PBEsol": -2.14}, "initial-state_part_in_r²SCAN_eV": -0.65, "final-state_part_in_r²SCAN_eV": -1.5}], "in_r²SCAN": {"bader_charge_without_and_with_the_hole_e": [-0.73, -0.01], "species'_gain_of_bader_electrons_with_the_hole": 0.2, "range_of_the_like_atoms'_initial-state_shifts_from_this_one_eV": [0.0, 0.18], "correction_for_the_hole's_images_already_included_eV": 2.69}}, {"line": "C 1s", "atom": "C3", "which_is": "C in C3H7Cl2Si, bonded to 2 H, C and Si", "atoms_like_it_with_itself": 1, "bond_lengths_ang": {"H": [1.09, 1.1], "C": [1.53], "Si": [1.89]}, "height_over_the_clean_face's_outermost_heavy_atom_ang": 2.5, "binding_energy_eV": {"r²SCAN": 288.47, "HSE06": 288.53, "PBEsol": 288.59}, "shifts": [{"from": "free Si(nPr)Cl3's C bonded to 2 H, C and Si", "eV": {"r²SCAN": -2.14, "HSE06": -2.13, "PBEsol": -2.11}, "initial-state_part_in_r²SCAN_eV": -1.06, "final-state_part_in_r²SCAN_eV": -1.08}], "in_r²SCAN": {"bader_charge_without_and_with_the_hole_e": [-0.64, -1.35], "species'_gain_of_bader_electrons_with_the_hole": 0.16, "correction_for_the_hole's_images_already_included_eV": 2.94}}, {"line": "C 1s", "atom": "C4", "which_is": "C in C3H7Cl2Si, bonded to 2 H and 2 C", "atoms_like_it_with_itself": 1, "bond_lengths_ang": {"H": [1.09, 1.09], "C": [1.53, 1.53]}, "height_over_the_clean_face's_outermost_heavy_atom_ang": 2.9, "binding_energy_eV": {"r²SCAN": 289.3, "HSE06": 289.34, "PBEsol": 289.36}, "shifts": [{"from": "free Si(nPr)Cl3's C bonded to 2 H and 2 C", "eV": {"r²SCAN": -1.71, "HSE06": -1.7, "PBEsol": -1.7}, "initial-state_part_in_r²SCAN_eV": -0.8, "final-state_part_in_r²SCAN_eV": -0.91}], "in_r²SCAN": {"bader_charge_without_and_with_the_hole_e": [0.08, -1.05], "species'_gain_of_bader_electrons_with_the_hole": 0.12, "correction_for_the_hole's_images_already_included_eV": 3.05}}, {"line": "C 1s", "atom": "C5", "which_is": "C in C3H7Cl2Si, bonded to 3 H and C", "atoms_like_it_with_itself": 1, "bond_lengths_ang": {"H": [1.09, 1.09, 1.09], "C": [1.53]}, "height_over_the_clean_face's_outermost_heavy_atom_ang": 4.4, "binding_energy_eV": {"r²SCAN": 289.44, "HSE06": 289.47, "PBEsol": 289.47}, "shifts": [{"from": "free Si(nPr)Cl3's C bonded to 3 H and C", "eV": {"r²SCAN": -1.34, "HSE06": -1.33, "PBEsol": -1.34}, "initial-state_part_in_r²SCAN_eV": -0.6, "final-state_part_in_r²SCAN_eV": -0.74}], "in_r²SCAN": {"bader_charge_without_and_with_the_hole_e": [-0.01, -1.09], "species'_gain_of_bader_electrons_with_the_hole": 0.1, "correction_for_the_hole's_images_already_included_eV": 3.25}}, {"line": "Hf 4f7/2", "atom": "Hf6", "which_is": "surface Hf bonded to 6 O, and to Cl of the species", "atoms_like_it_with_itself": 2, "bond_lengths_ang": {"O": [2.0, 2.06, 2.15, 2.15, 2.2, 2.3], "species Cl": [2.61]}, "height_over_the_clean_face's_outermost_heavy_atom_ang": -1.6, "binding_energy_eV": {"r²SCAN": 21.55, "HSE06": 21.55, "PBEsol": 21.17}, "shifts": [{"from": "the substrate's own line", "eV": {"r²SCAN": 0.22, "HSE06": 0.24, "PBEsol": 0.2}, "initial-state_part_in_r²SCAN_eV": 0.15, "final-state_part_in_r²SCAN_eV": 0.07}], "in_r²SCAN": {"bader_charge_without_and_with_the_hole_e": [2.64, 2.77], "correction_for_the_hole's_images_already_included_eV": 2.42}}, {"line": "O 1s", "atom": "O7", "which_is": "surface O bonded to 3 Hf, and to Si of the species", "atoms_like_it_with_itself": 1, "bond_lengths_ang": {"Hf": [2.3, 2.32, 2.34], "species Si": [1.78]}, "height_over_the_clean_face's_outermost_heavy_atom_ang": -1.0, "binding_energy_eV": {"r²SCAN": 535.72, "HSE06": 535.73, "PBEsol": 535.81}, "shifts": [{"from": "the substrate's own line", "eV": {"r²SCAN": 0.51, "HSE06": 0.54, "PBEsol": 0.46}, "initial-state_part_in_r²SCAN_eV": 0.25, "final-state_part_in_r²SCAN_eV": 0.26}], "in_r²SCAN": {"bader_charge_without_and_with_the_hole_e": [-1.49, -0.91], "correction_for_the_hole's_images_already_included_eV": 2.5}}, {"line": "O 1s", "atom": "O8", "which_is": "surface O bonded to Hf, and to Si of the species", "atoms_like_it_with_itself": 1, "bond_lengths_ang": {"Hf": [2.05], "species Si": [1.64]}, "hydrogen_bonds": ["accepted from O, 1.87 Å from the H"], "height_over_the_clean_face's_outermost_heavy_atom_ang": 0.0, "binding_energy_eV": {"r²SCAN": 535.27, "HSE06": 535.25, "PBEsol": 535.38}, "shifts": [{"from": "the substrate's own line", "eV": {"r²SCAN": 0.07, "HSE06": 0.06, "PBEsol": 0.03}, "initial-state_part_in_r²SCAN_eV": -0.46, "final-state_part_in_r²SCAN_eV": 0.53}], "in_r²SCAN": {"bader_charge_without_and_with_the_hole_e": [-1.46, -0.85], "correction_for_the_hole's_images_already_included_eV": 2.59}}], "agreement_of_the_functionals": {"shifts_whose_sign_they_agree_on": 7, "shifts_whose_sign_they_disagree_on": 0, "other_shifts_within_0.1_eV_of_zero_in_one_or_more": 1, "their_mean_span": "0.04 eV, or 3% of the shifts' mean size"}, "clean_face's_top_atoms'_binding_energies_in_r²SCAN_eV": ["O bonded to H and Hf, 0.0 Å deep: 535.96", "Hf bonded to 7 O, 1.9 Å deep: 21.28", "Hf bonded to 7 O, 2.2 Å deep: 21.59", "O bonded to H and 2 Hf, 0.6 Å deep: 536.22", "O bonded to 3 Hf, 1.3 Å deep: 534.75", "O bonded to 3 Hf, 1.2 Å deep: 535.15", "Hf bonded to 6 O, 1.9 Å deep: 21.52", "O bonded to 4 Hf, 2.8 Å deep: 535.51", "O bonded to 3 Hf, 2.0 Å deep: 534.75", "O bonded to 3 Hf, 1.7 Å deep: 535.11", "O bonded to 3 Hf, 3.2 Å deep: 535.19"], "structure": {"about": "In Å, with z along the outward normal. The atoms with lines are numbered, and the rest of the species and the slab's nearest atoms follow.", "cell_ang": [[11.87, 0.0, 0.0], [-4.945, 11.033, 0.0], [0.0, 0.0, 26.0]], "atoms": ["Si1 0.00 0.00 0.00", "Cl2 1.31 -1.82 0.18", "C3 -0.37 -0.07 1.85", "C4 -1.22 -1.26 2.28", "C5 -1.53 -1.24 3.77", "Hf6 1.62 2.15 -2.19", "O7 0.65 0.14 -1.65", "O8 -1.52 -0.07 -0.62", "H -2.06 -0.33 4.05", "H -0.61 -1.28 4.36", "H -2.15 -2.09 4.06", "H -0.72 -2.20 2.03", "H -2.16 -1.25 1.71", "H 0.57 -0.04 2.42", "H -0.90 0.86 2.09", "Cl 0.84 2.11 0.30", "H -2.45 -1.68 -0.82", "O 2.86 3.68 -2.60", "Hf -1.47 0.53 -2.57", "O 2.52 1.07 -3.70", "O -0.17 2.06 -3.36", "O 3.37 1.30 -1.28", "O 0.53 4.03 -1.86", "Hf 1.12 -1.98 -2.47", "H 3.87 2.01 -0.80", "O -0.91 -1.41 -3.22", "O -3.41 -0.01 -2.59", "O -2.97 -2.39 -1.25", "O 3.12 -1.35 -2.40", "O -0.16 -3.53 -1.83", "O -2.51 2.36 -2.36", "Hf 4.31 0.26 -2.84", "O 3.94 -3.81 -0.65", "Hf 1.76 5.52 -2.57", "Hf -1.27 3.95 -2.85", "O 2.20 -3.73 -2.60", "O 1.49 2.67 -5.70"]}, "run_times": ["the ground state of a slab in VASP, in PBEsol and then r²SCAN and then HSE06, with its answer to a field (138 atoms): 3,555 s on 16 vCPUs (AMD EPYC).", "a core hole of a slab in VASP, in PBEsol and then r²SCAN and then HSE06, 8 runs (138 atoms): 2,003 to 3,414 s each on 16 vCPUs (AMD EPYC, Intel Xeon)."]}